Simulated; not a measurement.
{"formula": "RbLaMo2O8", "space_group": "P4/nnc", "property": "spin–orbit splittings at the band edges", "method": {"name": "r²SCAN with spin–orbit coupling", "program": "our DFT code", "known_error": "In our tests on 11 semiconductors with no atom heavier than tellurium, r²SCAN's split-off energies were typically 5% under the measured ones (in Carrier and Wei, arXiv:cond-mat/0403409), while its gaps are usually too narrow, and its spin splittings have had only one test against measurement (Sakano et al., arXiv:1205.3005)."}, "notes": ["The bands, and so the gap, were made self-consistent with spin–orbit coupling, with no atom moved.", "The crystal has an inversion, which with time reversal keeps every level twofold, so no band's spins are split.", "Coordinates of k are in the reciprocal axes of the conventional cell.", "The remaining notes are on the crystal's structure and ground state.", "In a wide-gap oxide of Ti, V, Nb, Ta, Mo or W, the gap in r²SCAN is typically 0 to 15% below the measured edge of absorption, by our tests."], "structure": {"origin_choice": 2, "cell": {"a": 6.376, "c": 9.695}, "sites": [["Rb", "2a", 0.25, 0.25, 0.25], ["La", "2b", 0.25, 0.25, 0.75], ["Mo", "4d", 0.25, 0.75, 0], ["O", "16k", 0.0597, 0.6346, 0.1091]], "relaxed_in": "r²SCAN", "starting_structure": "a calculated one from the Materials Project"}, "values": {"r²SCAN_gap_without_the_coupling_eV": 4.25, "r²SCAN_gap_with_the_coupling_eV": 4.25, "valence_top_at": "Γ", "conduction_bottom_at": "near k = (0, 0, 0.17)", "valence_spin_splitting_meV": 0, "valence_spin_splitting_coefficient_α_eV_Å": 0, "conduction_spin_splitting_meV": 0, "conduction_spin_splitting_coefficient_α_eV_Å": 0}, "ground_state": {"method": "r²SCAN", "program": "our DFT code", "energy_above_hull_meV_per_atom": 0, "magnetic_order": "none"}, "notes_on_the_results": {"notes": ["Without the coupling, neither edge is a threefold level that lies clear of the other bands, so no split-off energy is given.", "The remaining notes are on the crystal's structure and ground state.", "An estimate puts this formula's other structure higher. It rests on a stored DFT result in VASP's r²SCAN, shifted by a fit to the scale of our DFT code's r²SCAN. Only the shift depends on a structure that a learned potential relaxed."]}, "run_times": {"this_property": ["Our DFT code, r²SCAN+SOC single point with band energies (24 atoms, 36 k-points, with a search for the band edges over many further k-points): 24 s on 16 vCPUs (AMD EPYC)."]}}